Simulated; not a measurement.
{"material": "amorphous SiO₂/largely crystalline HfO₂ with an oxide layer of 75% Gd and 25% Th", "family": "dipole layers between amorphous silica and largely crystalline hafnia", "design": {"dopant": "Gd", "codopant": "Th", "share": 25}, "added_cations_1e14_per_cm2": {"Gd": 5.44, "Th": 1.81}, "method": "Learned potentials made this structure. NEP89 quenched the two films, and PET-MAD relaxed them, and then, with every mass set to 25 u, melted the middle of the stack at 5000 K, held it at 3200 K for 4.5 ps, cooled it to 1400 K in 9 ps and then to 100 K, and relaxed it. r²SCAN in VASP at 420 eV (PAW, Γ point, dipole correction) then relaxed it for up to 12 steps, towards 0.12 eV/Å. Atoms tagged 0 stayed where the potentials put them, and those tagged 2 moved as one body. A threshold shift is the vacuum step of a blank, which is the same stack with a layer of HfO₂, less this stack's. The learned potential is poor for open 4f shells, so it melted Y in place of Gd, and only the DFT relaxation tells the two apart. There Gd is trivalent, with its 4f electrons held in the core, so their levels are left out of the gap. Our DFT code has no PAW file of Eu, Gd or Yb with 4f in the core, so VASP calculated these cells. The undoped ones are our DFT code's.", "check_against_measurements": "This method missed its check: for six elements, differences between mean shifts were 0.32 V off, where 0.25 was allowed and predicting no change gives 0.44. That supports a large change's direction, and not its size. The other quantities are unchecked. Measured with Gd alone, in other stacks: about −0.35 V from a cap of unknown dose, though +0.11 V without the gate's silicon overlayer (Caraveo-Frescas et al., Applied Physics Letters, 2012). No measured shift was compared for Th.", "limits": "There is no silicon channel, gate metal or fixed charge, and the layer was put at the interface by hand. The potentials have no explicit long-range electrostatics. PET-MAD's energies favour large dipoles more than r²SCAN's do, so it probably exaggerates differences between layers. The slab's free faces can set its gap. The melt's height is fixed by an assumed volume for each oxide, which the added thickness mostly repeats.", "note": "This is one small glass. Its step scatters from glass to glass by 0.6 to 1.2 V, depending on the layer, so only the mean of many is a prediction. A state's shares are of its weight inside VASP's PAW spheres, and another division would give other shares.", "zero_of_the_shifts": "The blank only adds HfO₂ to HfO₂, which should shift nothing, yet its vacuum step lies 0.26 ± 0.05 V from that of the stack with no layer, for an unknown cause. So the zero of these shifts is unsure by about that much, and those from the blank were mostly more negative than the measured ones.", "threshold_shift_of_all_cells_V": {"mean": -0.355, "standard_error": 0.073, "cells": 128, "mean_from_the_stack_with_no_layer": -0.09}, "r2SCAN": {"vacuum_step_hafnia_less_silica_eV": -2.715, "slab_gap_eV": 2.855, "highest_filled_state_shares": {"O": 0.93, "Si": 0.01, "Hf": 0.0, "Gd": 0.06, "Th": 0.0}, "lowest_empty_state_shares": {"O": 0.24, "Si": 0.0, "Hf": 0.75, "Gd": 0.0, "Th": 0.01}, "threshold_shift_V": 1.04, "largest_force_left_eV_per_angstrom": 0.253, "dopants": {"Gd": {"effective_coordination_number": 5.12, "oxygen_bond_angstrom": 2.268, "share_of_its_oxygens_on_Si": 0.39, "share_of_its_oxygens_on_Hf": 0.74}, "Th": {"effective_coordination_number": 7.13, "oxygen_bond_angstrom": 2.43, "share_of_its_oxygens_on_Si": 0.08, "share_of_its_oxygens_on_Hf": 0.92}}, "Si_O_Si_bridges": 43, "oxygens_on_one_Si": 10, "O_O_bonds": 0}, "structure_from_the_learned_potentials": {"cell_angstrom": [10.5, 10.5, 30.0], "elements": "O O O Si O O O Si Si Si O O O O Si O O O O O O O O O O Si Si O O O Si Si O Si O O Si O O O Si Si Si O Si O O Si O O O O O O O O Si O Si O O Si Si O Si O Si Si O Si O O O Hf O O Hf O O Hf O O O Hf O O Hf Hf Hf O O Hf Hf O O O Hf Hf O O O O O O O Hf O Hf Hf Hf O O O O O O O Hf O O Hf O O Hf O Hf O O O Hf Hf O Hf O O O O O O O O Hf Hf O O O Gd Gd O Gd Th O Gd O O Gd Gd O O O O O Th O O", "tags": "100111011010110110000010100110101110001000001010011100100010110000110111221221111112122221112211212222122111121212221111221121111111212112222121111111111111111111111", "positions_angstrom": [[8.344, 10.166, 12.048], [8.244, 7.063, 5.444], [1.873, 1.411, 7.263], [2.075, 4.467, 10.94], [8.166, 5.836, 12.222], [2.109, 6.007, 10.41], [1.326, 9.439, 7.532], [7.08, 6.341, 11.172], [10.162, 2.858, 9.837], [7.905, 9.722, 8.739], [7.528, 2.115, 12.452], [9.821, 8.393, 6.722], [7.288, 7.957, 11.147], [3.908, 6.146, 14.005], [4.308, 3.884, 6.652], [1.703, 4.441, 12.488], [5.792, 2.984, 10.627], [9.495, 9.501, 9.069], [7.973, 9.884, 5.529], [5.726, 4.216, 5.929], [7.394, 2.097, 5.796], [3.8, 10.243, 7.757], [0.97, 6.325, 14.196], [7.485, 3.846, 7.846], [7.345, 5.824, 9.635], [7.238, 3.66, 6.233], [0.405, 1.994, 7.012], [1.142, 3.383, 10.196], [5.938, 3.989, 13.312], [1.698, 5.361, 7.999], [4.608, 0.173, 13.192], [2.68, 9.256, 8.38], [3.565, 3.95, 10.78], [2.659, 9.092, 11.574], [9.594, 1.776, 10.871], [7.784, 0.582, 7.859], [1.443, 4.853, 6.469], [3.001, 4.612, 5.958], [9.978, 1.119, 13.328], [8.394, 4.509, 5.454], [8.338, 4.94, 8.704], [3.43, 1.327, 7.653], [1.965, 6.646, 8.938], [0.536, 7.417, 8.995], [7.006, 9.494, 11.424], [4.382, 4.26, 8.256], [9.279, 4.191, 9.761], [0.031, 8.687, 8.125], [7.431, 8.528, 7.701], [2.605, 9.513, 10.0], [3.655, 7.877, 11.967], [4.907, 1.74, 12.92], [0.649, 3.451, 6.376], [0.347, 5.81, 5.665], [6.883, 10.07, 9.916], [4.195, 2.248, 6.565], [9.213, 5.822, 5.98], [9.158, 5.789, 7.607], [6.03, 2.768, 12.279], [9.852, 1.128, 6.132], [5.709, 9.913, 12.259], [1.004, 4.732, 13.89], [8.248, 0.815, 6.305], [3.086, 7.684, 8.32], [8.273, 8.459, 6.286], [10.147, 2.132, 8.408], [4.728, 6.9, 12.742], [4.482, 3.287, 9.649], [3.798, 1.894, 9.125], [8.828, 1.207, 12.168], [1.144, 8.891, 12.085], [5.49, 6.078, 11.539], [9.224, 1.032, 22.28], [5.301, 9.869, 22.981], [4.035, 6.161, 20.194], [4.027, 2.726, 24.178], [5.5, 6.19, 22.668], [2.491, 8.677, 19.101], [9.608, 7.854, 21.793], [2.502, 4.443, 20.59], [9.952, 4.305, 13.997], [8.754, 8.053, 18.077], [3.598, 3.974, 18.98], [2.92, 7.752, 23.925], [1.765, 3.862, 15.049], [1.132, 4.402, 22.485], [5.394, 2.656, 22.638], [7.854, 0.99, 23.816], [0.463, 6.399, 22.468], [6.945, 9.51, 16.756], [0.302, 2.648, 17.54], [7.54, 1.39, 20.38], [2.68, 4.405, 23.788], [3.481, 9.707, 24.373], [9.068, 3.978, 21.991], [7.234, 6.704, 21.637], [0.062, 2.6, 22.745], [4.801, 1.964, 18.581], [6.1, 8.138, 23.47], [6.949, 5.977, 24.166], [3.887, 4.31, 22.143], [6.415, 4.375, 22.261], [6.836, 1.319, 18.433], [8.814, 9.511, 23.779], [1.226, 8.347, 23.015], [7.987, 6.122, 17.401], [4.655, 2.901, 16.781], [6.463, 9.565, 18.666], [8.71, 2.551, 17.797], [8.075, 7.611, 23.34], [1.312, 6.118, 20.615], [9.223, 2.659, 24.298], [5.316, 9.518, 20.865], [1.549, 2.735, 24.35], [1.651, 6.161, 24.229], [1.204, 0.744, 22.81], [8.523, 4.298, 16.849], [7.947, 5.091, 20.422], [4.587, 10.184, 14.741], [0.484, 9.999, 20.396], [10.312, 9.84, 22.217], [3.954, 7.78, 22.267], [1.443, 0.832, 15.165], [4.755, 5.823, 18.257], [6.238, 0.046, 24.556], [4.017, 8.212, 20.178], [6.602, 5.394, 18.932], [1.378, 2.728, 20.515], [0.572, 10.036, 17.686], [0.825, 1.096, 19.103], [0.779, 9.909, 13.755], [3.116, 10.37, 12.528], [7.986, 4.303, 23.664], [7.788, 9.968, 20.086], [6.518, 0.928, 22.252], [9.253, 5.848, 19.238], [8.825, 1.273, 16.27], [6.748, 2.742, 24.146], [9.379, 6.036, 23.676], [3.904, 0.93, 22.302], [4.105, 6.018, 24.187], [2.354, 6.886, 15.651], [2.78, 1.126, 23.949], [5.528, 2.332, 20.48], [9.729, 8.912, 14.372], [3.408, 5.386, 16.719], [5.021, 4.496, 15.116], [9.086, 9.496, 16.387], [5.948, 7.602, 13.531], [10.327, 2.372, 15.102], [2.861, 10.094, 16.618], [2.698, 1.504, 18.212], [5.805, 8.146, 15.524], [1.912, 8.768, 14.999], [7.942, 3.29, 19.651], [9.191, 6.665, 13.854], [2.382, 3.44, 17.101], [9.409, 1.413, 19.383], [1.029, 6.94, 17.134], [5.995, 5.974, 16.548], [3.832, 8.02, 16.505], [8.139, 7.129, 15.667], [0.313, 7.869, 19.026], [5.393, 7.79, 18.711], [4.68, 10.468, 18.261]]}, "structure_after_r2SCAN": {"cell_angstrom": [10.5, 10.5, 30.0], "elements": "O O O Si O O O Si Si Si O O O O Si O O O O O O O O O O Si Si O O O Si Si O Si O O Si O O O Si Si Si O Si O O Si O O O O O O O O Si O Si O O Si Si O Si O Si Si O Si O O O Hf O O Hf O O Hf O O O Hf O O Hf Hf Hf O O Hf Hf O O O Hf Hf O O O O O O O Hf O Hf Hf Hf O O O O O O O Hf O O Hf O O Hf O Hf O O O Hf Hf O Hf O O O O O O O O Hf Hf O O O Gd Gd O Gd Th O Gd O O Gd Gd O O O O O Th O O", "tags": "100111011010110110000010100110101110001000001010011100100010110000110111221221111112122221112211212222122111121212221111221121111111212112222121111111111111111111111", "positions_angstrom": [[8.252, 10.159, 12.107], [8.244, 7.063, 5.444], [1.873, 1.411, 7.263], [2.07, 4.466, 10.925], [8.106, 5.952, 12.176], [2.13, 6.002, 10.397], [1.326, 9.439, 7.532], [7.02, 6.396, 11.101], [10.137, 2.846, 9.837], [7.905, 9.722, 8.739], [7.502, 2.125, 12.445], [9.821, 8.393, 6.722], [7.176, 8.019, 11.024], [3.918, 6.32, 13.987], [4.308, 3.884, 6.652], [1.694, 4.545, 12.471], [5.808, 3.025, 10.597], [9.495, 9.501, 9.069], [7.973, 9.884, 5.529], [5.726, 4.216, 5.929], [7.394, 2.097, 5.796], [3.8, 10.243, 7.757], [0.959, 6.486, 14.164], [7.485, 3.846, 7.846], [7.321, 5.835, 9.598], [7.238, 3.66, 6.233], [0.405, 1.994, 7.012], [1.11, 3.363, 10.246], [5.979, 4.073, 13.253], [1.698, 5.361, 7.999], [4.548, 0.284, 13.141], [2.68, 9.256, 8.38], [3.55, 3.918, 10.783], [2.606, 9.168, 11.548], [9.53, 1.748, 10.839], [7.784, 0.582, 7.859], [1.443, 4.853, 6.469], [3.001, 4.612, 5.958], [9.971, 1.157, 13.286], [8.394, 4.509, 5.454], [8.338, 4.94, 8.704], [3.43, 1.327, 7.653], [1.965, 6.646, 8.938], [0.536, 7.417, 8.995], [6.921, 9.545, 11.388], [4.382, 4.26, 8.256], [9.268, 4.192, 9.772], [0.031, 8.687, 8.125], [7.431, 8.528, 7.701], [2.564, 9.569, 9.983], [3.634, 7.985, 11.924], [4.865, 1.848, 12.889], [0.649, 3.451, 6.376], [0.347, 5.81, 5.665], [6.896, 10.166, 9.902], [4.195, 2.248, 6.565], [9.213, 5.822, 5.98], [9.158, 5.789, 7.607], [6.031, 2.831, 12.242], [9.852, 1.128, 6.132], [5.603, 10.016, 12.167], [0.957, 4.9, 13.824], [8.248, 0.815, 6.305], [3.086, 7.684, 8.32], [8.273, 8.459, 6.286], [10.147, 2.132, 8.408], [4.713, 7.013, 12.681], [4.48, 3.29, 9.638], [3.798, 1.894, 9.125], [8.786, 1.195, 12.15], [1.109, 8.954, 12.094], [5.431, 6.142, 11.491], [9.127, 1.401, 22.159], [5.204, 10.237, 22.86], [3.86, 6.558, 19.986], [3.93, 3.095, 24.057], [5.403, 6.558, 22.547], [2.437, 9.038, 18.967], [9.527, 8.225, 21.675], [2.418, 4.816, 20.458], [9.897, 4.506, 13.901], [8.575, 8.415, 18.039], [3.478, 4.25, 18.903], [2.823, 8.12, 23.803], [1.68, 4.009, 14.978], [1.035, 4.771, 22.364], [5.297, 3.024, 22.517], [7.757, 1.358, 23.695], [0.366, 6.767, 22.347], [6.876, 9.823, 16.628], [0.216, 2.874, 17.493], [7.478, 1.725, 20.315], [2.583, 4.774, 23.666], [3.384, 10.075, 24.252], [8.955, 4.328, 21.881], [7.141, 7.058, 21.529], [-0.035, 2.969, 22.624], [4.736, 2.197, 18.539], [6.002, 8.506, 23.348], [6.852, 6.345, 24.044], [3.789, 4.678, 22.021], [6.318, 4.743, 22.14], [6.783, 1.583, 18.38], [8.717, 9.879, 23.657], [1.129, 8.715, 22.894], [7.884, 6.409, 17.33], [4.589, 3.04, 16.719], [6.542, 9.852, 18.564], [8.634, 2.844, 17.735], [7.978, 7.979, 23.218], [1.19, 6.486, 20.501], [9.126, 3.028, 24.176], [5.272, 9.876, 20.813], [1.452, 3.104, 24.229], [1.554, 6.529, 24.108], [1.107, 1.112, 22.688], [8.431, 4.59, 16.802], [7.786, 5.422, 20.291], [4.552, 10.278, 14.679], [0.432, 10.326, 20.309], [10.214, 10.208, 22.095], [3.857, 8.148, 22.145], [1.42, 0.985, 15.205], [4.618, 6.311, 18.046], [6.141, 0.415, 24.434], [3.986, 8.61, 20.049], [6.451, 5.78, 18.841], [1.264, 3.074, 20.437], [0.451, 10.312, 17.657], [0.73, 1.444, 19.062], [0.9, 10.068, 13.738], [3.032, 10.473, 12.513], [7.889, 4.671, 23.542], [7.778, 10.309, 20.065], [6.42, 1.296, 22.13], [9.117, 6.183, 19.132], [8.723, 1.559, 16.222], [6.651, 3.11, 24.025], [9.282, 6.404, 23.554], [3.807, 1.298, 22.181], [4.008, 6.386, 24.066], [2.301, 7.039, 15.613], [2.682, 1.494, 23.828], [5.453, 2.678, 20.39], [9.863, 9.067, 14.349], [3.336, 5.535, 16.598], [5.05, 4.635, 15.057], [9.032, 9.769, 16.247], [5.959, 7.741, 13.421], [10.26, 2.539, 15.0], [2.761, 10.197, 16.769], [2.637, 1.684, 18.234], [5.738, 8.406, 15.407], [2.061, 8.924, 14.971], [7.817, 3.628, 19.533], [9.156, 6.882, 13.758], [2.344, 3.587, 17.005], [9.328, 1.777, 19.357], [1.0, 7.279, 17.103], [5.948, 6.218, 16.449], [3.841, 8.008, 16.667], [8.088, 7.411, 15.601], [0.169, 8.225, 18.975], [5.426, 8.152, 18.689], [4.666, 10.69, 18.211]]}, "run_times": ["melt and quench of 2 cells with the learned potential PET-MAD, 64 runs (165 atoms): 2,091 to 6,829 s each on 4 vCPUs (AMD EPYC, Intel Xeon).", "r²SCAN relaxation in VASP, 128 runs (165 atoms): 1,042 to 4,880 s each on 16 vCPUs (AMD EPYC, Intel Xeon).", "HSE06 single point in VASP, 4 runs (165 atoms): 1,781 to 2,546 s each on 16 vCPUs (AMD EPYC)."]}